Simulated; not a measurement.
{"formula": "KGaSnSe4", "space_group": "I222", "property": "relaxed structure and ground state", "method": {"name": "r²SCAN", "program": "dft", "spin_orbit_shift_from": {"band gap": "r²SCAN+SOC", "formation energy": "r²SCAN+SOC"}, "in_general": "The crystal is relaxed with density functional theory in a plane-wave PAW code, using r²SCAN, a meta-GGA functional, with spin. DFT starts from a learned potential's guess (PET-MAD or PET-OMat) where that lies near the starting structure, and from the starting structure too where the guess goes far. A few collinear magnetic orders are tried wherever a moment survives, and the relaxation keeps the starting symmetry unless such an order lowers it. All this is at 0 K, for perfectly ordered crystals, without zero-point energy, spin–orbit coupling, a Hubbard U or long-range dispersion forces.", "caveats": ["The real crystal is tetragonal, of the TlSe type, with Ga and Sn mixed on one site and half its K sites empty. This is an ordered model of it, in I222."]}, "values": {"volume_Å3_per_atom": 31.82, "density_g_per_cm3": 4.05, "formation_energy_eV_per_atom": -0.841, "cohesive_energy_eV_per_atom": 3.28, "band_gap_eV": 2.08, "least_direct_gap_eV": 2.08, "formation_energy_with_spin_orbit_eV_per_atom": -0.84, "band_gap_with_spin_orbit_eV": 2.09, "magnetic_order": "none"}, "structure": {"cell": {"a": 6.467, "b": 8.302, "c": 8.297}, "sites": [["K", "2a", 0, 0, 0], ["Ga", "2c", 0, 0, 0.5], ["Sn", "2d", 0, 0.5, 0], ["Se", "8k", 0.2371, 0.1634, 0.6586]], "relaxed_in": "r²SCAN", "starting_structure": "a guess, made by ordering the partly filled sites of an entry of the Crystallography Open Database", "before_relaxation": {"space_group": "I222", "cell": {"a": 6.403, "b": 8.186, "c": 8.186}, "sites": [["K", "2a", 0, 0, 0], ["Ga", "2c", 0, 0, 0.5], ["Sn", "2d", 0, 0.5, 0], ["Se", "8k", 0.235, 0.1625, 0.6625]]}}, "notes_on_the_results": {"notes": ["Relaxed KGaSnSe₄: space group I222, 7 atoms in the primitive cell, 31.82 Å³ per atom, 4.05 g/cm³", "Neighbours: K has 8 Se (4 at 3.49 and 4 at 3.53 Å). Ga has 4 Se at 2.43 Å [GaSe₄ tetrahedron, angles 102 to 115°]. Sn has 4 Se at 2.54 Å [SnSe₄ tetrahedron, angles 96 to 118°]. Se has 1 Ga at 2.43 Å, 1 Sn at 2.54 Å (Ga–Se–Sn 81°) and 2 K at 3.49 and 3.53 Å. The shortest Ga–Sn distance is 3.23 Å.", "Formation energy: −0.841 eV per atom, from bcc K (space group Im-3m), α-Ga (space group Cmce), grey Sn (space group Fd-3m) and trigonal Se (space group P3_121).", "Magnetism: no moments survive from a start with parallel spins.", "Band gap (r²SCAN): 2.08 eV, direct, at the zone-boundary point k = (0, 1, 0). Here k is in the reciprocal axes of the conventional cell.", "Band gap in r²SCAN, with spin–orbit coupling: 2.09 eV, against 2.08 eV without it. With it the gap is direct, or nearly so.", "In r²SCAN the coupling raises the formation energy by 0.001 eV per atom, to −0.840."]}, "run_times": {"this_calculation": ["The learned potential PET-MAD, first guess at the structure, which DFT may not use (7 atoms): 12 s on 4 vCPUs (AMD EPYC).", "r²SCAN single point, 3 runs (7 atoms): from 4 s (3×3×3 k-mesh) to 12 s (192 k-points) on 4 vCPUs (AMD EPYC), summing to 26 s.", "r²SCAN relaxation (7 atoms, 45 k-points, 5 steps): 14 s on 4 vCPUs (AMD EPYC).", "r²SCAN single point with band energies, 2 runs (7 atoms, 45 k-points): 8 s (bands at 10 k-points) and 12 s (bands at 51 k-points) on 4 vCPUs (AMD EPYC).", "r²SCAN+SOC single point with band energies (7 atoms, 3×3×3 k-mesh, bands at 9 k-points): 12 s on 4 vCPUs (AMD EPYC).", "Together these used 5.6 vCPU-minutes."]}}